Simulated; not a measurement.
{"formula": "La3CrAl3Ge2", "space_group": "P-62m", "property": "orbital make-up of the electronic states", "method": {"name": "r²SCAN, with Löwdin's projections of the states", "program": "our DFT code", "known_error": "In our tests on 61 crystals, our DFT code and VASP agreed within 0.05 eV on a centre and 1 point on a share nine times in ten, but another choice of orbitals often changes a share by 10 to 60% of itself, and typically moves a centre by 0.1 eV, or by 0.3 for an early metal's d and 0.7 for a metal's p."}, "notes": ["Our DFT code projects the states on free atoms' orbitals, made orthogonal by Löwdin's method, and our own script averages over energy, so counts and shares are approximate.", "A shell's centre is the mean energy of the middle 80% of its filled states, over all its element's atoms, and its marks are the means around their 10% and 90% points. Its count includes its share of the bonds, so a formally empty shell has one too.", "Densities of states are of both spins, and are converged to about 5%, except beside narrow peaks and in dips. Those at the Fermi level are averaged over about 0.1 eV, so beside a steep edge they take in its tail.", "The rest of the states lies in shells that aren't named, such as most elements' outer s, or in no orbital, as between the atoms. Most metals' empty p shells aren't projected on, so their neighbours' counts and shares take in part of that weight.", "The d shell of La is wide enough to take in part of the neighbours' states, so its weight in the filled states and at the Fermi level can be too high.", "The f shell of La is empty in the free atom, so its count is mixed in from other states, and its weight in the filled states and at the Fermi level depends much on the projection.", "The remaining notes are on the crystal's structure and ground state.", "r²SCAN puts the magnetic metals Cr, Fe and Co too low in energy beside many of their compounds, so one that has been made can seem unstable, most of all where that element is among its competing phases.", "r²SCAN can give a metal moments that are too large, or that the real one lacks, and can choose the wrong order."], "caution": "The crystal's structure or ground state is in some doubt; see the notes after the results.", "values": {"filled_shells": {"La 5d": {"electrons_per_atom": 2.2, "centre_eV": -2.31, "lower_mark_eV": -6.7, "upper_mark_eV": -0.6}, "La 4f": {"electrons_per_atom": 0.2, "centre_eV": -1.64, "lower_mark_eV": -4.3, "upper_mark_eV": -0.5}, "Cr 3d": {"electrons_per_atom": 5.0, "centre_eV": -2.11, "lower_mark_eV": -3.3, "upper_mark_eV": -1.0}, "Al 3p": {"electrons_per_atom": 2.0, "centre_eV": -2.69, "lower_mark_eV": -6.9, "upper_mark_eV": -0.9}, "Ge 4s": {"electrons_per_atom": 1.3, "centre_eV": -8.43, "lower_mark_eV": -9.1, "upper_mark_eV": -5.3}, "Ge 4p": {"electrons_per_atom": 2.9, "centre_eV": -2.27, "lower_mark_eV": -4.9, "upper_mark_eV": -0.9}}, "states_at_the_fermi_level_per_eV_per_atom": 0.22, "mean_states_per_eV_per_atom_in_ranges_from_the_fermi_level": {"−1.5 to 0 eV": 0.55, "−0.3 to 0 eV": 0.16, "0 to 0.3 eV": 0.39, "0 to 1.5 eV": 0.63}, "shares_at_the_fermi_level_percent": {"La 5d": 48, "Cr 3d": 16, "Al 3p": 15, "Ge 4p": 7, "La 4f": 5, "Ge 4s": 1, "the rest": 9}, "states_at_the_fermi_level_per_eV_per_atom_of_its_element": {"La 5d": 0.32, "La 4f": 0.033, "Cr 3d": 0.32, "Al 3p": 0.1, "Ge 4s": 0.009, "Ge 4p": 0.069}}, "structure": {"cell": {"a": 7.286, "c": 4.481}, "sites": [["La", "3f", 0.4082, 0, 0], ["Cr", "1a", 0, 0, 0], ["Al", "3g", 0.7703, 0, 0.5], ["Ge", "2d", "1/3", "2/3", 0.5]], "relaxed_in": "r²SCAN", "starting_structure": "a calculated one from the Alexandria database"}, "ground_state": {"method": "r²SCAN", "program": "our DFT code", "energy_above_hull_meV_per_atom": 44, "magnetic_order": "antiferromagnetic"}, "notes_on_the_results": {"notes": ["Energies are from the Fermi level, and states are counted down to −12 eV, or −17 for La 5d, Cr 3d, Al 3p, Ge 4s and Ge 4p. A shell may have gaps between its marks, so its centre is a mean and needn't be a level. Weight in a distant band can pull a mark far out, and the centre too.", "Within 1.5 eV of the Fermi level the density of states, per eV and atom and averaged over about 0.1 eV, is highest (1.22) at the upper end of that range. Within 1.5 eV of the Fermi level it is lowest (0.15) at −0.15 eV.", "The remaining notes are on the crystal's structure and ground state.", "In its magnetic order, a distortion shifts atoms by up to 0.04 Å, which is averaged out in the structure that is given."]}, "run_times": {"this_property": ["Our DFT code, r²SCAN single point with density of states (36 atoms, 108 k-points, 484-point k-mesh for the density of states, spin-polarised): 11 min on 16 vCPUs (AMD EPYC)."]}}